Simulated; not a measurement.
{"formula": "C22H24Er2O16", "space_group": "P-1", "property": "electric field gradients and quadrupole couplings", "method": {"name": "r²SCAN+rVV10", "program": "our DFT code", "known_error": "In our tests on 74 crystals, 83 quadrupole couplings of various elements lay typically 10% from the measured ones, and within 25% four times in five, though small ones can be far off."}, "notes": ["The gradients are for atoms at rest. Vzz is the tensor's principal value of largest size. A coupling is the size of eQVzz/h, for the isotope's tabulated quadrupole moment Q (Stone, IAEA, INDC(NDS)-0833, 2021). A site's number counts its element's sites in the structure's order.", "Our tests had no ²H. Where water or a CH₃, NH₃ or NH₄ group turns, a measured coupling is an average, and can be far smaller.", "Any hyperfine field from the 4f moments of Er is left out.", "The remaining notes are on the crystal's structure and ground state.", "Er is calculated as trivalent, with its 4f electrons held in the core, so their moment and levels are left out. Its PAW file is pslibrary's, regenerated with an added f projector that was set by agreement with VASP.", "The gap in r²SCAN+rVV10 is usually too narrow, but the 4f levels that are left out, above all Pr's and Tb's, can really lie inside a wide gap, and make the real one narrower still."], "caution": "Some of these results are doubtful; see the notes after them.", "structure": {"cell": {"a": 6.632, "b": 9.899, "c": 10.322, "alpha": 93.65, "beta": 106.59, "gamma": 108.64}, "sites": [["Er", "2i", 0.2375, 0.4171, 0.0777], ["H", "2i", 0.0334, 0.6549, 0.6927], ["H", "2i", 0.1245, 0.6046, 0.4219], ["H", "2i", 0.0851, 0.871, 0.3287], ["H", "2i", 0.1058, 0.8623, 0.9659], ["H", "2i", 0.1418, 0.4109, 0.5638], ["H", "2i", 0.2388, 0.7673, 0.0553], ["H", "2i", 0.1982, 0.8396, 0.5718], ["H", "2i", 0.3045, 0.6645, 0.6865], ["H", "2i", 0.1322, 0.1419, 0.8901], ["H", "2i", 0.3588, 0.261, 0.8876], ["H", "2i", 0.4083, 0.0531, 0.7557], ["H", "2i", 0.4125, 0.3302, 0.4523], ["C", "2i", 0.0292, 0.4706, 0.567], ["C", "2i", 0.1441, 0.5934, 0.6921], ["C", "2i", 0.1706, 0.128, 0.2313], ["C", "2i", 0.1895, 0.5381, 0.8257], ["C", "2i", 0.1819, 0.9644, 0.4094], ["C", "2i", 0.2432, 0.1028, 0.3756], ["C", "2i", 0.2445, 0.9469, 0.5457], ["C", "2i", 0.3636, 0.0669, 0.6491], ["C", "2i", 0.3658, 0.2227, 0.4786], ["C", "2i", 0.4241, 0.2054, 0.6156], ["C", "2i", 0.4537, 0.6638, 0.2775], ["O", "2i", 0.0073, 0.0325, 0.1422], ["O", "2i", 0.0326, 0.4898, 0.8772], ["O", "2i", 0.1133, 0.7659, 0.9771], ["O", "2i", 0.2199, 0.2467, 0.9098], ["O", "2i", 0.2762, 0.2504, 0.2084], ["O", "2i", 0.3811, 0.5354, 0.8892], ["O", "2i", 0.404, 0.6773, 0.1501], ["O", "2i", 0.4021, 0.5401, 0.3089]], "relaxed_in": "r²SCAN+rVV10", "starting_structure": "a measured one from the Crystallography Open Database"}, "values": {"sites": {"Er": {"Vzz_1e21_V_per_m2": null}, "H1": {"Vzz_1e21_V_per_m2": 2.71, "asymmetry": 0.04, "isotope": "2H", "quadrupole_coupling_size_MHz": 0.187, "highest_NQR_line_MHz": 0.142}, "H2": {"Vzz_1e21_V_per_m2": 2.72, "asymmetry": 0.04, "isotope": "2H", "quadrupole_coupling_size_MHz": 0.188, "highest_NQR_line_MHz": 0.143}, "H3": {"Vzz_1e21_V_per_m2": 2.81, "asymmetry": 0.05, "isotope": "2H", "quadrupole_coupling_size_MHz": 0.194, "highest_NQR_line_MHz": 0.148}, "H4": {"Vzz_1e21_V_per_m2": 3.28, "asymmetry": 0.13, "isotope": "2H", "quadrupole_coupling_size_MHz": 0.227, "highest_NQR_line_MHz": 0.177}, "H5": {"Vzz_1e21_V_per_m2": 2.7, "asymmetry": 0.04, "isotope": "2H", "quadrupole_coupling_size_MHz": 0.186, "highest_NQR_line_MHz": 0.141}, "H6": {"Vzz_1e21_V_per_m2": 3.63, "asymmetry": 0.11, "isotope": "2H", "quadrupole_coupling_size_MHz": 0.251, "highest_NQR_line_MHz": 0.195}, "H7": {"Vzz_1e21_V_per_m2": 2.92, "asymmetry": 0.06, "isotope": "2H", "quadrupole_coupling_size_MHz": 0.202, "highest_NQR_line_MHz": 0.154}, "H8": {"Vzz_1e21_V_per_m2": 2.67, "asymmetry": 0.03, "isotope": "2H", "quadrupole_coupling_size_MHz": 0.184, "highest_NQR_line_MHz": 0.139}, "H9": {"Vzz_1e21_V_per_m2": 3.06, "asymmetry": 0.13, "isotope": "2H", "quadrupole_coupling_size_MHz": 0.211, "highest_NQR_line_MHz": 0.166}, "H10": {"Vzz_1e21_V_per_m2": 3.35, "asymmetry": 0.13, "isotope": "2H", "quadrupole_coupling_size_MHz": 0.231, "highest_NQR_line_MHz": 0.181}, "H11": {"Vzz_1e21_V_per_m2": 2.88, "asymmetry": 0.05, "isotope": "2H", "quadrupole_coupling_size_MHz": 0.199, "highest_NQR_line_MHz": 0.152}, "H12": {"Vzz_1e21_V_per_m2": 2.76, "asymmetry": 0.02, "isotope": "2H", "quadrupole_coupling_size_MHz": 0.191, "highest_NQR_line_MHz": 0.144}, "C1": {"Vzz_1e21_V_per_m2": 1.08, "asymmetry": 0.88}, "C2": {"Vzz_1e21_V_per_m2": -1.05, "asymmetry": 0.69}, "C3": {"Vzz_1e21_V_per_m2": 3.76, "asymmetry": 0.39}, "C4": {"Vzz_1e21_V_per_m2": 4.33, "asymmetry": 0.55}, "C5": {"Vzz_1e21_V_per_m2": 3.6, "asymmetry": 0.07}, "C6": {"Vzz_1e21_V_per_m2": 2.48, "asymmetry": 0.4}, "C7": {"Vzz_1e21_V_per_m2": 2.93, "asymmetry": 0.07}, "C8": {"Vzz_1e21_V_per_m2": 3.43, "asymmetry": 0.12}, "C9": {"Vzz_1e21_V_per_m2": 3.81, "asymmetry": 0.1}, "C10": {"Vzz_1e21_V_per_m2": 2.23, "asymmetry": 0.56}, "C11": {"Vzz_1e21_V_per_m2": 3.82, "asymmetry": 0.48}, "O1": {"Vzz_1e21_V_per_m2": -13.0, "asymmetry": 0.52, "Vzz_axis": "at 89° to its shortest bond (to C)", "isotope": "17O", "quadrupole_coupling_size_MHz": 8.02, "highest_NQR_line_MHz": 2.3}, "O2": {"Vzz_1e21_V_per_m2": -10.7, "asymmetry": 0.94, "Vzz_axis": "at 88° to its shortest bond (to C)", "isotope": "17O", "quadrupole_coupling_size_MHz": 6.63, "highest_NQR_line_MHz": 1.77}, "O3": {"Vzz_1e21_V_per_m2": -13.3, "asymmetry": 0.81, "Vzz_axis": "at 87° to the line to its nearest atom, an H", "isotope": "17O", "quadrupole_coupling_size_MHz": 8.21, "highest_NQR_line_MHz": 2.24}, "O4": {"Vzz_1e21_V_per_m2": -12.5, "asymmetry": 0.75, "Vzz_axis": "at 88° to the line to its nearest atom, an H", "isotope": "17O", "quadrupole_coupling_size_MHz": 7.77, "highest_NQR_line_MHz": 2.14}, "O5": {"Vzz_1e21_V_per_m2": -13.3, "asymmetry": 0.64, "Vzz_axis": "at 87° to its shortest bond (to C)", "isotope": "17O", "quadrupole_coupling_size_MHz": 8.22, "highest_NQR_line_MHz": 2.31}, "O6": {"Vzz_1e21_V_per_m2": -11.6, "asymmetry": 0.75, "Vzz_axis": "at 90° to its shortest bond (to C)", "isotope": "17O", "quadrupole_coupling_size_MHz": 7.21, "highest_NQR_line_MHz": 1.99}, "O7": {"Vzz_1e21_V_per_m2": -10.3, "asymmetry": 0.99, "isotope": "17O", "quadrupole_coupling_size_MHz": 6.37, "highest_NQR_line_MHz": 1.69}, "O8": {"Vzz_1e21_V_per_m2": -12.0, "asymmetry": 0.44, "Vzz_axis": "at 86° to its shortest bond (to C)", "isotope": "17O", "quadrupole_coupling_size_MHz": 7.41, "highest_NQR_line_MHz": 2.15}}}, "ground_state": {"method": "r²SCAN+rVV10", "program": "our DFT code", "energy_above_hull_meV_per_atom": 113, "magnetic_order_without_4f_moments": "none"}, "notes_on_the_results": {"notes": ["In 10²¹ V/m², Vzz comes out as +10.3 (asymmetry 0.92) at Er. That isn't given as a value, since the 4f electrons are frozen as a round shell, which leaves out their own gradient.", "By Löwdin's projections, O1's p orbital along the axis of Vzz holds 1.81 electrons, and the two across it 1.51 each on average; O3's p orbital along the axis of Vzz holds 1.93 electrons, and the two across it 1.57 each on average; O5's p orbital along the axis of Vzz holds 1.82 electrons, and the two across it 1.51 each on average. These counts move charge from anions to cations, so they compare only between sites with like neighbours, and to about 0.03 electron. In our tests such counts followed large changes of a gradient, but not always those of about 10%.", "Where the asymmetry is near 1, Vzz's sign and axis say little."]}, "run_times": {"this_property": ["Our DFT code, r²SCAN+rVV10 single point with electric field gradients (64 atoms, 72 k-points): 43 s on 16 vCPUs (AMD EPYC).", "Our DFT code, r²SCAN+rVV10 single point (64 atoms, 72 k-points): 65 s on 16 vCPUs (AMD EPYC).", "Together these used 29 vCPU-minutes."]}}